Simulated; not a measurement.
{"formula": "Pt6Ga8Ge", "space_group": "R-3", "property": "plasma frequency and Fermi velocity", "method": {"name": "r²SCAN", "program": "The DFT code and BoltzTraP2 26.3.1", "known_error": "In our tests on 28 metals, its plasma frequencies missed the measured ones by 13% in the median and were mostly too high, most of all in the magnets Fe and FeSn, at 1.7 and 2.6 times the measured."}, "notes": ["BoltzTraP2 interpolated the bands from 444 irreducible k-points. The sums over the Fermi surface are at 300 K, without spin–orbit coupling. The plasma frequency is Drude's, unscreened. All electrons are taken to have one mean free path λ, which isn't calculated. Correlations that make electrons heavier are left out."], "structure": {"cell": {"a": 7.361, "c": 15.841}, "sites": [["Pt", "18f", 0, 0.3319, 0.9442], ["Ga", "6c", 0, 0, 0.3339], ["Ga", "18f", 0.0024, 0.6627, 0.8809], ["Ge", "3a", 0, 0, 0]], "relaxed_in": "r²SCAN", "starting_structure": "a calculated one from the Alexandria database"}, "values": {"plasma_frequency_eV": 4.57, "rms_fermi_velocity_1e5_m_per_s": 8.74, "resistivity_times_mean_free_path_1e-16_ohm_m2": 21.9, "lowest_plasma_frequency_eV": 3.15, "highest_plasma_frequency_eV": 5.13, "resistivity_times_mean_free_path_along_best_axis_1e-16_ohm_m2": 17.6, "resistivity_times_mean_free_path_along_worst_axis_1e-16_ohm_m2": 42.0}, "ground_state": {"method": "r²SCAN", "program": "dft", "energy_above_hull_meV_per_atom": 52, "magnetic_order": "none"}, "notes_on_the_results": {"notes": ["The plasma frequency is 5.13 eV in the ab plane and 3.15 along c, with a root mean square of 4.57. On their own k-mesh, these sums have 0.17 states per eV and atom at the Fermi level.", "The resistivity times λ is 17.6 × 10⁻¹⁶ Ω m² in the ab plane and 42.0 along c, with a harmonic mean of 21.9."]}, "run_times": {"this_property": ["r²SCAN single point with band energies, 5 runs (15 atoms, 162 k-points): from 12 s (bands at 56 k-points) to 42 s (bands at 320 k-points) on 16 vCPUs (AMD EPYC), summing to 2.3 min.", "BoltzTraP2, band interpolation and Boltzmann transport, 3 runs (15 atoms): from 6 s (3 bands, 56 irreducible k-points) to 9 s (4 bands, 172 irreducible k-points) on 4 vCPUs (AMD EPYC), summing to 23 s.", "Together these used 38 vCPU-minutes."]}}